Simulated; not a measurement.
{"formula": "CaAlAtO6", "space_group": "P-31c", "property": "refractive index and optical absorption", "method": {"name": "r²SCAN by independent particles, moved to HSE06's gap, without excitons, local fields, phonons or spin–orbit coupling", "program": "dft", "known_error": "In our tests on 54 crystals with direct gaps over 1.2 eV, it missed the refractive index measured below the gap by 3% on average, while Abbe numbers were about a quarter too high, and absorption near the edge was often only half the measured."}, "notes": ["If p, d or f levels of At form a band edge, spin–orbit coupling mixes them, which can brighten a weak or forbidden transition, though not one that parity forbids.", "The onsets share the error of HSE06's gap. In our tests on 150 semiconductors to which it gave 1 to 4 eV, HSE06 missed the measured gap by 0.3 eV on average, and was up to about 1 eV too narrow in ionic ones.", "The remaining notes are on the crystal's structure and ground state.", "Nearly all the compounds of At from which the hull is built are copies of like elements' compounds, so a missing competing phase is likelier than usual.", "Spin–orbit coupling, left out unless a result names it, is strong in At. In our r²SCAN tests it raised four astatides' formation energies by 0.2 eV per At atom, lowered KAtF₄'s by as much, and narrowed the astatides' gaps by up to 0.9 eV.", "The gap in r²SCAN is typically 20 to 30% too narrow, by our tests."], "structure": {"cell": {"a": 5.135, "c": 10.161}, "sites": [["Ca", "2b", 0, 0, 0], ["Al", "2c", "1/3", "2/3", 0.25], ["At", "2d", "2/3", "1/3", 0.25], ["O", "12i", 0.0118, 0.377, 0.1431]], "relaxed_in": "r²SCAN", "starting_structure": "a guess, made by putting other elements into another crystal's structure, with its cell estimated from like compounds, by learned potentials and a fit to DFT's volumes"}, "values": {"refractive_index_at_long_wavelengths": 1.97, "electronic_permittivity": 3.87, "refractive_index_at_589_nm": 2.05, "refractive_index_at_589_nm_by_polarisation": {"across c": 2.11, "along c": 1.92}, "birefringence_at_long_wavelengths": 0.155, "birefringence_at_589_nm": 0.189, "abbe_number": 14, "onset_of_direct_absorption_at_1_per_μm_eV": 3.34, "onset_above_band_gap_eV": 0.32, "onset_of_direct_absorption_at_10_per_μm_eV": 3.57, "direct_absorption_at_589_nm_per_μm": 0, "efficiency_of_an_ideal_solar_cell_0.5_μm_thick_by_direct_absorption_percent": 1.9}, "ground_state": {"method": "r²SCAN", "program": "dft", "energy_above_hull_meV_per_atom": 63, "magnetic_order": "none"}, "notes_on_the_results": {"notes": ["Every transition is moved up by 1.13 eV, which makes the least direct gap 3.13 eV, as in HSE06. The band gap in HSE06 is 3.02 eV, and without phonons nothing is absorbed between the two.", "The transition across r²SCAN's least direct gap, at Γ, is forbidden or nearly so: its Kane energy 2|p|²/m is under 0.01 eV. The first transition at that point whose mean Kane energy is 1 eV or more lies 0.33 eV higher.", "The polarisations' onsets lie close together: their spread, from where one reaches 1 per μm to where all do, is 0.03 eV.", "Up to 10 eV, the mean ε₂, smoothed by 0.1 eV, has peaks of 3.6 at 3.9 eV, 3.6 at 4.4 eV, 0.77 at 6.3 eV and 10 at 8.6 eV.", "Sunlight (AM1.5G) offers 1.7 mA/cm² above the band gap of 3.02 eV, of which a film 500 nm thick on a mirror, with no reflection at its front, absorbs 0.8 by direct transitions. With only the radiative loss of a perfect absorber with that gap, a film's efficiency would be 1.9%."]}, "run_times": {"this_property": ["HSE06 single point with band energies (18 atoms, 48 k-points, bands at 4 k-points): 45 s on 16 vCPUs (Intel Xeon).", "r²SCAN single point with independent-particle optics, 2 runs (18 atoms, 75 k-points): 24 s (1 k-point for the optics, 36 empty bands) and 6.2 min (62 empty bands, k·p interpolation between the k-points) on 4 vCPUs (Intel Xeon).", "Together these used 38 vCPU-minutes."]}}